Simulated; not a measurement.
{"conductor": "TiSi2 (C54)", "space_group": "Fddd", "boundary": "(113) twin boundary", "disorientation_deg": 69, "series": ["The resistance of grain boundaries in TiSi2 (C54): twins by 180° about the boundary's normal", "The resistance of the (113) twin boundary in C54 conductors"], "method": "Landauer transmission at zero bias between two semi-infinite perfect crystals, from plane-wave PAW DFT in our DFT code, in r²SCAN, PBEsol and LAK (the meta-GGA of Lebeda, Aschebrock and Kümmel), all on one structure. The junction's potential comes from a slab of 128 atoms, with about 15 Å or more of each crystal, k-points that span 38 Å or more, a Gaussian smearing of 0.1 eV and no search for lower electronic states. The program then solved that slab again with Fermi–Dirac occupations at 300 K, on k-points that it chose for an error of 1% in the resistance (240 inequivalent ones in r²SCAN, where the table of runs counts the first run's). Each crystal's potential comes from a bulk run of its own. The plane waves fade out smoothly around 360 eV in r²SCAN, 330 eV in PBEsol and 570 eV in LAK. The conductance per area, G, is averaged over the electrons' energies at 300 K, with the atoms at rest, and is summed over 818 inequivalent k-points in r²SCAN, which the program refined. With G₁ and G₂ the perfect crystals' ballistic conductances, the specific resistance is 1/G − (1/G₁ + 1/G₂)/2, a formula that takes the arriving electrons' directions to be randomised. 1 fΩ m² is 10⁻¹⁵ Ω m².", "structure_found_by": "The clean boundary is flat, ordered and at 0 K. 7,218 trials on interatomic potentials, ranked by the learned potential PET-MAD, proposed its forms, at the crystal's own composition. r²SCAN relaxed the best in a periodic bicrystal, whose boundaries are about 14 Å apart, and this is the lowest that ended soundly, or the simplest that ties with it. It was then set between two perfect crystals at r²SCAN's lattice, which were held at the offset of that bicrystal's grains, and r²SCAN relaxed the 20 Å between them again, in a slab with about 7 Å or more of each.", "tests": "On 15 ordered grain boundaries in 11 conductors, 25 Å of each crystal in the slab changed the resistance by at most 0.5%. Relaxing a region about 10 Å thicker around each of those boundaries changed its resistance by at most 2%. As a second code, SIESTA with TBtrans repeated 200 of our smaller ordered boundaries in PBEsol, on the same structures and by the same formula. Of those, 95 had a guest, and 183 were drawn at random. It gave no result on 2 more. Our DFT code's whole resistance differed from SIESTA's by a median 1.3%, and by at most 20%.", "lab_check": "We found no usable measurement of the resistance of a boundary or fault in such a compound. On elemental metals' clean boundaries this method missed its lab check, as in earlier studies, since real polycrystals resisted up to several times as much.", "results": {"r²SCAN": {"specific_resistance_fOhm_m2": 1.67, "conductance_per_fOhm_m2": 0.3001, "perfect_crystal's_ballistic_conductance_per_fOhm_m2": 0.6, "percent_of_channels_reflected": 50.0, "program's_estimate_of_the_k_sum's_error_in_the_conductance_percent": 0.7}, "PBEsol": {"specific_resistance_fOhm_m2": 1.65, "conductance_per_fOhm_m2": 0.3013, "perfect_crystal's_ballistic_conductance_per_fOhm_m2": 0.599, "percent_of_channels_reflected": 49.7, "program's_estimate_of_the_k_sum's_error_in_the_conductance_percent": 0.7}, "LAK": {"specific_resistance_fOhm_m2": 1.66, "conductance_per_fOhm_m2": 0.3021, "perfect_crystal's_ballistic_conductance_per_fOhm_m2": 0.604, "percent_of_channels_reflected": 50.0, "program's_estimate_of_the_k_sum's_error_in_the_conductance_percent": 0.7}}, "range_across_methods_as_percent_of_their_mean": 0.9, "resistivity_that_one_such_boundary_across_a_line_every_10_nm_would_add_uOhm_cm": {"r²SCAN": 16.7, "PBEsol": 16.5, "LAK": 16.6}, "copper_calculated_likewise": {"boundary": "Σ5 (210)[001] symmetric tilt boundary", "specific_resistance_fOhm_m2": {"r²SCAN": 0.142, "PBEsol": 0.14, "LAK": 0.146}, "this_boundary's_over_that": {"r²SCAN": 12, "PBEsol": 12, "LAK": 11}}, "the_boundary": {"about": "In r²SCAN, for the clean boundary in the periodic bicrystal. A bond joins unlike atoms within 3.47 Å. An atom is disturbed if its neighbours lie, as a root mean square, over a tenth of the shortest bond from their places in either grain.", "lattice_constants_A": [4.779, 8.228, 8.521], "energy_J_m2": 1.369, "excess_volume_A3_per_A2": 0.21, "repeat's_area_A2": 35.8, "the_boundary's_plane_is": "no mirror or glide plane", "disturbed_atoms_per_nm2": 33.5, "net_bonds_missing_per_nm2": 5.6, "shortest_distances_A": {"bicrystal": {"Si–Si": 2.27, "Si–Ti": 2.44, "Ti–Ti": 3.12}, "bulk": {"Si–Si": 2.52, "Si–Ti": 2.55, "Ti–Ti": 3.19}}}, "its_electrons": {"method": "r²SCAN", "percent_reflected_at_0.15_eV_below_the_Fermi_level_at_it_and_0.15_eV_above": [52, 50, 50], "least_and_most_Bader_charge_e": {"between_the_crystals": {"Ti": [1.22, 1.27], "Si": [-0.92, -0.51]}, "in_the_lower_crystal": {"Si": -0.62, "Ti": 1.25}}}, "structure": {"repeat_in_the_plane_A": [[4.7576, 0.0, 0.0], [-1.1574, 7.5218, 0.0]], "lower_crystal": {"fills_the_heights_below_A": 4.009, "vectors_A": [[-4.7576, 0.0, 0.0], [1.1574, -7.5218, 0.0], [-2.3574, 3.4055, 2.3408]], "atoms_A": [["Ti", 4.756, 3.458, 8.983], ["Ti", 5.935, 2.962, 6.057], ["Si", 8.27, 1.912, 2.751], ["Si", 5.957, 3.019, 3.511], ["Si", 8.336, 1.812, 5.267], ["Si", 3.534, 4.111, 6.847]]}, "atoms_between_A": [["Ti", 3.556, 4.17, 4.299], ["Si", 1.134, 0.704, 4.504], ["Si", 1.154, 5.318, 5.091], ["Si", 3.576, 1.811, 5.257], ["Si", 3.601, 6.426, 5.851], ["Ti", 1.179, 2.961, 6.054], ["Ti", 2.358, 0.049, 6.639], ["Si", 3.537, 4.112, 6.849], ["Si", -0.046, 1.198, 7.423], ["Si", 1.227, 5.211, 7.612], ["Si", 2.404, 2.31, 8.179], ["Ti", 3.579, 6.367, 8.393], ["Ti", 0.002, 3.455, 8.997], ["Si", 2.331, 0.003, 9.183], ["Si", 2.356, 4.618, 9.798], ["Si", 0.028, 1.085, 9.939], ["Si", 0.052, 5.718, 10.52], ["Ti", 2.36, 2.271, 10.716], ["Ti", 2.404, 6.82, 11.327], ["Si", -0.016, 3.46, 11.569], ["Si", 1.207, 0.461, 12.105], ["Si", 2.51, 4.413, 12.48], ["Si", 3.718, 1.532, 12.619], ["Ti", 0.005, 5.658, 13.057], ["Si", 2.416, 6.609, 13.762], ["Ti", 1.201, 2.605, 13.761], ["Si", 3.511, 1.491, 14.88], ["Si", 1.266, 4.809, 15.062], ["Si", 1.185, 0.403, 15.248], ["Ti", 3.618, 3.913, 15.581], ["Ti", 2.507, 6.763, 16.224], ["Si", 1.246, 2.655, 16.395], ["Si", 0.072, 5.624, 17.03], ["Si", 3.561, 1.598, 17.278], ["Si", 2.427, 4.448, 17.773], ["Ti", 1.213, 0.469, 17.929], ["Ti", 0.066, 3.36, 18.568], ["Si", 2.467, 6.803, 18.761], ["Si", 2.425, 2.203, 19.387], ["Si", 0.02, 5.709, 19.538], ["Si", 0.0, 1.096, 20.106], ["Ti", 2.42, 4.569, 20.316], ["Ti", 1.247, 7.468, 20.9], ["Si", 0.066, 3.407, 21.109], ["Si", 3.648, 6.319, 21.698], ["Si", 2.379, 2.302, 21.881], ["Si", 1.199, 5.21, 22.453], ["Ti", 0.023, 1.154, 22.652], ["Ti", 3.601, 4.065, 23.242], ["Si", 2.424, 0.007, 23.448], ["Si", 1.241, 2.914, 24.039], ["Si", 3.578, 6.424, 24.208]], "upper_crystal": {"fills_the_heights_above_A": 24.501, "vectors_A": [[4.7576, 0.0, 0.0], [-1.1574, 7.5218, 0.0], [2.3574, -3.4055, 2.3408]], "atoms_A": [["Ti", -1.156, 4.064, 23.243], ["Ti", -2.335, 4.56, 20.317], ["Si", -4.67, 5.609, 17.011], ["Si", -2.357, 4.503, 17.771], ["Si", -4.736, 5.709, 19.527], ["Si", 0.067, 3.411, 21.107]]}}, "run_times": ["r²SCAN relaxation between two leads, in our DFT code (88 atoms): 13 s on one H200.", "r²SCAN transmission in our DFT code (128 atoms): 209 s on one H200.", "PBEsol transmission in our DFT code (128 atoms): 172 s on one H200.", "LAK transmission in our DFT code (128 atoms): 356 s on one H200."]}